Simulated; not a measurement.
{"formula": "YMg2Sn3", "space_group": "Cmmm", "property": "relaxed structure and formation energy", "method": {"name": "r²SCAN", "program": "dft", "known_error": "On alloys and other crystals with few anions or none in our tests, it missed measured formation enthalpies by 0.05 eV per atom and volumes by 1.5% on average. Its competing phases and elements may have used any of our builds. Put on one zero, their energies agreed within 0.13 meV per atom in nine of ten, but about one magnetic run in fifty ended in another state."}, "notes": ["A learned potential took the relaxation's first steps, and DFT finished it. No distortion of lower symmetry was looked for, except any that an order of spins or orbitals brings, so the crystal may be unstable against one.", "The values with spin–orbit coupling rest on a further run, with no atom moved. All the others leave it out.", "The hull is built from a list of measured and predicted phases of these elements, in the same method. Most of those were relaxed by a learned potential and then loosely by DFT, which in a few left the potential's cell as it was.", "In our tests the cohesive energies of 22 transition metals missed by 0.4 eV per atom on average, and a compound carries its elements' errors in proportion.", "The states at the Fermi level are averaged over about 0.1 eV.", "A label such as Sn1 counts that element's sites, in the structure's order.", "The formation energy is relative to hcp Y (ferromagnetic in r²SCAN, unlike the real metal; the moments lower that metal by about 40 meV per Y atom), hcp Mg and grey Sn.", "Our list of phases has no other structure of this formula, so none was compared.", "r²SCAN puts grey tin, the reference for Sn, about 0.1 eV per atom too far below white tin, the metal (against the real difference in Mehl et al., arXiv:2010.07168). So a metal's formation energy can be about 0.1 eV too high for each Sn atom, as our fit to measured intermetallics also finds, with a wide scatter. That changes its energy above the hull only where elemental Sn is a competing phase."], "values": {"formation_energy_eV_per_atom": -0.366, "energy_above_hull_meV_per_atom": 84, "cohesive_energy_eV_per_atom": 3.25, "band_gap_eV": 0.0, "states_at_fermi_level_per_eV_per_atom": 0.39, "unenhanced_sommerfeld_coefficient_mJ_per_K2_per_mol_of_atoms": 0.93, "density_g_per_cm3": 5.64, "volume_Å3_per_atom": 24.23, "magnetic_order": "none", "formation_energy_with_spin_orbit_eV_per_atom": -0.366, "band_gap_with_spin_orbit_eV": 0.0, "states_at_fermi_level_with_spin_orbit_per_eV_per_atom": 0.4, "dimensions_of_bonding": 3, "is_polar": false, "nearest_neighbours_Å": {"Mg–Sn": 3.13, "Y–Sn": 3.19}, "neighbours": {"Y": "8 Sn (4 at 3.19 and 4 at 3.27 Å) and 4 Mg at 3.40 Å", "Mg": "8 Sn (2 at 3.13, 4 at 3.19 and 2 at 3.28 Å), 2 Mg at 3.25 Å and 2 Y at 3.40 Å", "Sn1": "4 Y at 3.19 Å, 4 Mg at 3.28 Å and 4 Sn at 3.39 Å [cuboctahedron]", "Sn2": "6 Mg (2 at 3.13 and 4 at 3.19 Å), 2 Y at 3.27 Å and 4 Sn (2 at 3.27 and 2 at 3.39 Å) [cuboctahedron]"}, "lowest_mixture_of_other_formulas": [{"formula": "Mg2Sn", "space_group": "Fm-3m", "share_of_atoms": 0.5, "formation_energy_eV_per_atom": -0.26, "structure_is_from": "the Materials Project"}, {"formula": "YSn2", "space_group": "Cmcm", "share_of_atoms": 0.5, "formation_energy_eV_per_atom": -0.639, "structure_is_from": "the Materials Project"}], "energy_above_that_mixture_meV_per_atom": 84}, "structure": {"cell": {"a": 4.687, "b": 14.37, "c": 4.317}, "sites": [["Y", "2a", 0, 0, 0], ["Mg", "4i", 0, 0.3286, 0], ["Sn", "2c", 0.5, 0, 0.5], ["Sn", "4j", 0, 0.1705, 0.5]], "relaxed_in": "r²SCAN", "before_relaxation": {"source": "a calculated one from the Alexandria database", "space_group": "Cmmm", "cell": {"a": 4.683, "b": 14.462, "c": 4.356}, "sites": [["Y", "2a", 0, 0, 0], ["Mg", "4i", 0, 0.3301, 0], ["Sn", "2c", 0.5, 0, 0.5], ["Sn", "4j", 0, 0.1696, 0.5]]}}, "notes_on_the_results": {"notes": ["The relaxed crystal is itself among the listed phases, one from Alexandria.", "No moments survive from a start with parallel spins."]}, "run_times": {"relaxation_and_ground_state": ["The learned potential PET-MAD, first guess at the structure, which DFT may not use (6 atoms): 11 s on 4 vCPUs (AMD EPYC).", "r²SCAN single point, 4 runs (6 atoms): from 6 s (224 k-points, light settings) to 16 s (224 k-points, spin-polarised, light settings) on 4 vCPUs (AMD EPYC), summing to 44 s.", "r²SCAN relaxation (6 atoms, 280 k-points, 5 steps): 11 s on 4 vCPUs (AMD EPYC).", "r²SCAN single point with band energies (6 atoms, 288 k-points, bands at 261 k-points): 8 s on 16 vCPUs (AMD EPYC).", "r²SCAN single point with density of states (6 atoms, 144 k-points, 1,152-point k-mesh for the density of states): 16 s on 4 vCPUs (AMD EPYC).", "r²SCAN+SOC single point with density of states (6 atoms, 144 k-points, 1,152-point k-mesh for the density of states): 19 s on 16 vCPUs (AMD EPYC).", "Together these used 13 vCPU-minutes."]}}